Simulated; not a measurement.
{"material": "amorphous SiO₂/largely crystalline HfO₂ with an oxide layer of Te", "family": "dipole layers between amorphous silica and largely crystalline hafnia", "design": {"dopant": "Te", "codopant": null, "share": 50}, "added_cations_1e14_per_cm2": {"Te": 7.26}, "method": "Learned potentials made this structure. NEP89 quenched the two films, and PET-MAD relaxed them, and then, with every mass set to 25 u, melted the middle of the stack at 5000 K, held it at 3200 K for 4.5 ps, cooled it to 1400 K in 9 ps and then to 100 K, and relaxed it. r²SCAN at 500 eV (PAW, Γ point, dipole correction) then relaxed it for up to 12 steps, towards 0.12 eV/Å. Atoms tagged 0 stayed where the potentials put them, and those tagged 2 moved as one body. The undoped stacks' and crystalline oxides' values were calculated beforehand in the DFT code, with the same PAW files. A threshold shift is the vacuum step of a blank, which is the same stack with a layer of HfO₂, less this stack's.", "check_against_measurements": "This method missed its check: for six elements, differences between mean shifts were 0.32 V off, where 0.25 was allowed and predicting no change gives 0.44. That supports a large change's direction, and not its size. The other quantities are unchecked. No measured shift was compared for Te.", "limits": "There is no silicon channel, gate metal or fixed charge, and the layer was put at the interface by hand. The potentials have no explicit long-range electrostatics. PET-MAD's energies favour large dipoles more than r²SCAN's do, so it probably exaggerates differences between layers. The slab's free faces can set its gap. The melt's height is fixed by an assumed volume for each oxide, which the added thickness mostly repeats.", "note": "This is one small glass. Its step scatters from glass to glass by 0.6 to 1.2 V, depending on the layer, so only the mean of many is a prediction. A state's shares are as the DFT code divides it among the atoms, and another division would give other shares.", "zero_of_the_shifts": "The blank only adds HfO₂ to HfO₂, which should shift nothing, yet its vacuum step lies 0.26 ± 0.05 V from that of the stack with no layer, for an unknown cause. So the zero of these shifts is unsure by about that much, and those from the blank were mostly more negative than the measured ones.", "threshold_shift_of_all_cells_V": {"mean": -0.907, "standard_error": 0.072, "cells": 128, "mean_from_the_stack_with_no_layer": -0.642}, "r2SCAN": {"vacuum_step_hafnia_less_silica_eV": 0.765, "slab_gap_eV": 1.807, "highest_filled_state_shares": {"Si": 0.0, "O": 0.94, "Hf": 0.04, "Te": 0.02}, "lowest_empty_state_shares": {"Si": 0.04, "O": 0.42, "Hf": 0.0, "Te": 0.54}, "threshold_shift_V": -2.907, "largest_force_left_eV_per_angstrom": 0.113, "dopants": {"Te": {"effective_coordination_number": 3.17, "oxygen_bond_angstrom": 1.909, "share_of_its_oxygens_on_Si": 0.62, "share_of_its_oxygens_on_Hf": 0.27}}, "Si_O_Si_bridges": 39, "oxygens_on_one_Si": 18, "O_O_bonds": 0}, "structure_from_the_learned_potentials": {"cell_angstrom": [10.5, 10.5, 30.0], "elements": "Si Si O O O Si O Si Si O O Si O O Si O O O O O O Si O O Si Si Si Si O O O Si O O O O Si O Si O O O O O Si O O O Si O O Si O Si O O Si O O O Si O Si O O O O O Si O Si O Hf O Hf O O O O O O O O O Hf Hf Hf Hf O O O O O O O Hf Hf Hf O O O O O Hf Hf O O O O Hf O Hf O O O Hf O Hf Hf O Hf O O Hf O O O O Hf Hf Hf O Hf O O O O O Hf O Hf O O O O O O O O O Te O Te Te Te O O O O Te Te O O Te O O Te O", "tags": "110100111011100001001011010000100110001000000011011111000101111100111011111111111121212121222112112221222221222212122122121212212121112121111222111111111111111111111111", "positions_angstrom": [[6.663, 6.238, 12.019], [5.73, 7.476, 9.555], [6.332, 1.3, 5.212], [10.352, 10.298, 10.088], [5.314, 8.679, 8.42], [4.929, 1.329, 6.066], [6.829, 0.258, 11.856], [7.478, 3.51, 10.431], [0.12, 9.606, 13.96], [9.841, 3.925, 6.939], [6.317, 2.362, 10.402], [8.001, 6.04, 14.668], [2.375, 3.927, 17.12], [1.359, 10.039, 5.459], [8.41, 9.022, 7.406], [3.289, 8.158, 5.639], [5.456, 6.79, 6.435], [5.283, 6.283, 12.869], [3.045, 9.826, 7.652], [9.927, 9.384, 6.977], [4.407, 6.632, 10.004], [8.284, 3.799, 7.401], [4.529, 1.608, 12.284], [2.823, 7.052, 13.405], [10.483, 0.13, 6.104], [1.38, 6.655, 14.011], [7.74, 1.018, 5.986], [6.879, 6.454, 7.13], [4.402, 2.863, 6.146], [0.426, 1.409, 6.974], [1.015, 10.075, 12.594], [3.821, 6.833, 6.418], [3.861, 0.31, 5.376], [6.727, 8.835, 13.646], [8.647, 8.909, 11.597], [8.003, 7.577, 6.801], [0.567, 2.962, 7.365], [3.082, 6.84, 7.896], [10.357, 3.291, 10.433], [7.867, 2.301, 6.973], [8.279, 9.181, 8.998], [9.19, 0.723, 5.233], [6.716, 6.516, 8.749], [3.444, 5.372, 5.792], [4.472, 10.071, 8.425], [1.948, 3.514, 6.791], [9.071, 10.062, 13.681], [4.674, 0.166, 10.021], [2.856, 9.693, 6.021], [9.171, 4.931, 14.802], [8.88, 2.836, 10.98], [3.419, 5.77, 9.06], [6.508, 7.548, 10.985], [7.726, 9.652, 12.724], [8.104, 3.951, 8.993], [0.556, 2.949, 8.984], [3.469, 4.04, 6.741], [0.462, 8.025, 14.194], [7.447, 10.14, 6.768], [7.855, 2.302, 15.194], [5.277, 5.944, 15.965], [1.568, 5.526, 15.17], [2.667, 4.373, 15.626], [2.864, 3.033, 14.566], [3.98, 4.497, 8.246], [5.157, 0.792, 7.6], [2.203, 5.212, 9.947], [4.916, 7.457, 15.377], [5.6, 1.071, 11.132], [7.414, 4.981, 6.705], [9.349, 8.924, 10.179], [8.37, 7.329, 15.569], [7.601, 6.472, 20.645], [3.14, 9.476, 14.525], [7.576, 1.303, 20.687], [4.145, 3.217, 19.291], [9.37, 0.191, 20.954], [4.917, 1.096, 15.085], [7.899, 6.355, 13.058], [0.552, 10.377, 19.133], [2.607, 5.533, 20.344], [9.262, 2.707, 20.971], [2.383, 9.638, 24.779], [5.905, 7.963, 21.15], [2.381, 2.954, 23.254], [2.19, 3.874, 19.175], [5.88, 8.203, 23.259], [9.365, 9.211, 19.467], [4.131, 6.8, 22.773], [5.961, 2.702, 21.178], [9.382, 9.634, 24.784], [7.631, 9.322, 22.967], [2.38, 1.578, 24.726], [7.711, 5.055, 19.092], [5.005, 0.672, 18.491], [4.133, 0.289, 24.351], [2.185, 9.133, 19.263], [9.426, 3.975, 19.332], [2.382, 6.828, 24.729], [0.631, 9.321, 22.964], [0.634, 6.8, 22.772], [5.797, 0.159, 20.843], [0.631, 4.071, 22.961], [5.881, 2.955, 23.254], [7.632, 0.287, 24.352], [2.379, 4.386, 24.78], [7.63, 6.802, 22.773], [9.219, 3.555, 17.317], [4.13, 1.55, 22.77], [7.632, 5.538, 24.352], [0.634, 1.55, 22.768], [9.382, 2.954, 23.253], [9.429, 7.925, 21.136], [5.883, 4.383, 24.783], [6.314, 8.918, 17.257], [4.131, 5.538, 24.355], [7.633, 1.55, 22.769], [6.008, 9.209, 19.349], [0.632, 5.537, 24.351], [9.382, 6.825, 24.727], [0.673, 1.262, 20.616], [4.132, 4.072, 22.966], [4.128, 8.273, 19.236], [9.382, 8.204, 23.258], [2.308, 7.984, 21.126], [4.135, 9.324, 22.962], [9.382, 1.574, 24.722], [0.587, 7.868, 19.16], [2.383, 8.204, 23.256], [4.276, 1.597, 20.588], [0.632, 0.289, 24.35], [7.64, 7.91, 19.306], [4.121, 6.848, 20.698], [0.534, 5.131, 19.077], [5.881, 9.632, 24.788], [7.175, 2.481, 18.913], [9.382, 4.384, 24.781], [2.342, 2.715, 21.084], [5.863, 4.278, 18.777], [5.628, 5.537, 20.406], [0.61, 6.529, 20.626], [5.883, 1.572, 24.721], [7.632, 4.072, 22.964], [5.879, 6.823, 24.729], [0.658, 0.0, 15.192], [6.635, 5.42, 15.255], [10.133, 7.543, 9.932], [6.89, 4.814, 11.213], [0.621, 5.82, 12.81], [5.298, 5.793, 17.555], [9.444, 3.149, 15.523], [5.598, 3.123, 16.988], [7.846, 9.101, 16.18], [0.968, 6.383, 10.986], [4.539, 8.017, 13.599], [2.462, 9.292, 17.24], [4.127, 4.998, 15.342], [0.757, 2.271, 11.451], [0.622, 2.587, 19.128], [6.386, 1.473, 17.384], [4.759, 2.602, 14.086], [7.681, 10.465, 19.11], [9.262, 9.098, 17.377], [1.331, 0.515, 11.021], [2.658, 0.269, 20.399], [10.309, 4.903, 10.639], [2.532, 0.065, 15.894], [9.378, 5.421, 20.902]]}, "structure_after_r2SCAN": {"cell_angstrom": [10.5, 10.5, 30.0], "elements": "Si Si O O O Si O Si Si O O Si O O Si O O O O O O Si O O Si Si Si Si O O O Si O O O O Si O Si O O O O O Si O O O Si O O Si O Si O O Si O O O Si O Si O O O O O Si O Si O Hf O Hf O O O O O O O O O Hf Hf Hf Hf O O O O O O O Hf Hf Hf O O O O O Hf Hf O O O O Hf O Hf O O O Hf O Hf Hf O Hf O O Hf O O O O Hf Hf Hf O Hf O O O O O Hf O Hf O O O O O O O O O Te O Te Te Te O O O O Te Te O O Te O O Te O", "tags": "110100111011100001001011010000100110001000000011011111000101111100111011111111111121212121222112112221222221222212122122121212212121112121111222111111111111111111111111", "positions_angstrom": [[6.585, 6.283, 12.004], [5.724, 7.478, 9.548], [6.332, 1.3, 5.212], [10.48, 10.117, 9.991], [5.314, 8.679, 8.42], [4.929, 1.329, 6.066], [6.814, 0.336, 11.779], [7.46, 3.544, 10.437], [0.022, 9.682, 13.966], [9.841, 3.925, 6.939], [6.289, 2.414, 10.341], [7.875, 6.218, 14.669], [2.196, 3.972, 16.898], [1.359, 10.039, 5.459], [8.41, 9.022, 7.406], [3.289, 8.158, 5.639], [5.456, 6.79, 6.435], [5.164, 6.34, 12.774], [3.045, 9.826, 7.652], [9.927, 9.384, 6.977], [4.41, 6.627, 9.984], [8.284, 3.799, 7.401], [4.513, 1.703, 12.223], [2.656, 7.18, 13.261], [10.483, 0.13, 6.104], [1.237, 6.783, 13.937], [7.74, 1.018, 5.986], [6.879, 6.454, 7.13], [4.402, 2.863, 6.146], [0.426, 1.409, 6.974], [0.856, 9.962, 12.516], [3.821, 6.833, 6.418], [3.861, 0.31, 5.376], [6.597, 8.908, 13.522], [8.631, 8.994, 11.58], [8.003, 7.577, 6.801], [0.567, 2.962, 7.365], [3.082, 6.84, 7.896], [10.344, 3.252, 10.441], [7.867, 2.301, 6.973], [8.279, 9.181, 8.998], [9.19, 0.723, 5.233], [6.716, 6.516, 8.749], [3.444, 5.372, 5.792], [4.472, 10.071, 8.425], [1.948, 3.514, 6.791], [8.972, 10.121, 13.677], [4.646, 0.196, 9.993], [2.856, 9.693, 6.021], [9.095, 5.18, 14.864], [8.85, 2.845, 10.984], [3.406, 5.764, 9.07], [6.497, 7.597, 10.958], [7.658, 9.721, 12.672], [8.104, 3.951, 8.993], [0.556, 2.949, 8.984], [3.469, 4.04, 6.741], [0.372, 8.131, 14.317], [7.447, 10.14, 6.768], [7.684, 2.606, 14.746], [5.1, 6.088, 15.863], [1.453, 5.561, 14.97], [2.568, 4.434, 15.433], [2.853, 3.118, 14.375], [3.98, 4.497, 8.246], [5.157, 0.792, 7.6], [2.198, 5.203, 9.942], [4.732, 7.582, 15.224], [5.567, 1.138, 11.096], [7.414, 4.981, 6.705], [9.333, 8.887, 10.18], [8.182, 7.553, 15.511], [7.408, 6.695, 20.406], [3.119, 9.638, 14.331], [7.365, 1.514, 20.461], [3.913, 3.396, 19.058], [9.168, 0.412, 20.699], [4.911, 1.235, 14.977], [7.797, 6.447, 13.045], [0.367, 10.589, 18.891], [2.402, 5.76, 20.07], [9.031, 2.934, 20.73], [2.163, 9.875, 24.527], [5.702, 8.189, 20.891], [2.161, 3.191, 23.001], [1.972, 4.073, 18.952], [5.661, 8.44, 23.007], [9.162, 9.438, 19.216], [3.912, 7.037, 22.521], [5.74, 2.96, 20.907], [9.163, 9.872, 24.532], [7.411, 9.559, 22.714], [2.161, 1.815, 24.474], [7.498, 5.251, 18.868], [4.797, 0.851, 18.19], [3.914, 0.526, 24.099], [1.978, 9.335, 19.051], [9.215, 4.182, 19.101], [2.162, 7.066, 24.476], [0.412, 9.559, 22.711], [0.414, 7.038, 22.52], [5.567, 0.397, 20.59], [0.411, 4.309, 22.708], [5.662, 3.192, 23.001], [7.413, 0.525, 24.1], [2.159, 4.624, 24.528], [7.41, 7.039, 22.521], [8.886, 3.556, 17.117], [3.91, 1.788, 22.517], [7.412, 5.775, 24.1], [0.414, 1.787, 22.516], [9.162, 3.191, 23.001], [9.217, 8.142, 20.878], [5.663, 4.62, 24.53], [6.074, 9.081, 17.056], [3.911, 5.775, 24.102], [7.413, 1.787, 22.517], [5.798, 9.406, 19.125], [0.412, 5.775, 24.099], [9.162, 7.062, 24.474], [0.465, 1.474, 20.376], [3.912, 4.309, 22.713], [3.92, 8.496, 19.013], [9.162, 8.441, 23.005], [2.089, 8.204, 20.868], [3.915, 9.562, 22.71], [9.162, 1.811, 24.47], [0.376, 8.078, 18.901], [2.163, 8.442, 23.004], [4.052, 1.811, 20.376], [0.413, 0.526, 24.097], [7.45, 8.113, 19.047], [3.916, 7.059, 20.457], [0.318, 5.334, 18.806], [5.661, 9.869, 24.535], [6.926, 2.659, 18.71], [9.162, 4.622, 24.528], [2.112, 2.945, 20.832], [5.656, 4.431, 18.659], [5.427, 5.751, 20.216], [0.398, 6.745, 20.371], [5.663, 1.809, 24.468], [7.412, 4.309, 22.711], [5.659, 7.06, 24.476], [0.659, 0.207, 15.034], [6.501, 5.593, 15.223], [9.928, 7.4, 9.963], [6.867, 4.855, 11.198], [0.376, 6.105, 12.705], [5.034, 5.961, 17.447], [9.26, 3.312, 15.33], [5.415, 3.324, 16.768], [7.592, 9.329, 16.004], [0.898, 6.425, 10.903], [4.396, 8.104, 13.449], [2.294, 9.393, 17.008], [3.996, 5.129, 15.179], [0.708, 2.166, 11.404], [0.398, 2.798, 18.896], [6.193, 1.672, 17.168], [4.774, 2.752, 13.998], [7.457, 10.669, 18.894], [9.052, 9.446, 17.124], [1.345, 0.424, 11.027], [2.452, 0.49, 20.164], [10.342, 4.855, 10.651], [2.514, 0.191, 15.735], [9.182, 5.636, 20.654]]}, "run_times": ["melt and quench of 2 cells with the learned potential PET-MAD, 64 runs (168 atoms): 2,813 to 6,024 s each on 4 vCPUs (AMD EPYC, Intel Xeon).", "r²SCAN relaxation, 128 runs (168 atoms): 122 to 810 s each on 16 vCPUs (AMD EPYC, Intel Xeon).", "HSE06 single point, 4 runs (168 atoms): 427 to 714 s each on 16 vCPUs (AMD EPYC, Intel Xeon)."]}